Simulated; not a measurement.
{"formula": "LiBi2PtO6", "space_group": "P2_1/c", "property": "electric field gradients and quadrupole couplings", "method": {"name": "r²SCAN", "program": "dft", "known_error": "In our tests on 74 crystals, none a known magnet or with a U, 83 quadrupole couplings lay typically 10% from the measured ones, but small ones can be far off, and in four salts with nearly degenerate d orbitals Fe's Mössbauer splittings were mostly 1.6 to 3 times too large."}, "notes": ["The gradients are for atoms at rest. Vzz is the tensor's principal value of largest size. A coupling is the size of eQVzz/h, for the isotope's tabulated quadrupole moment Q (Stone, IAEA, INDC(NDS)-0833, 2021, and for Bi arXiv:2503.19488). A site's number counts its element's sites in the structure's order. The gradients are calculated with harder PAW data than usual, which can change the gradients at elements other than Bi by about a tenth.", "Spin–orbit coupling is left out, which can move the gradients at and beside Bi and Pt. In our tests it moved some heavy elements' by next to nothing, and Bi's in Bi₂Se₃ by over half.", "The gradients are those of the magnetic state, whose order, uneven filling of the orbitals or slight distortion can give a site a gradient or an asymmetry that the structure's symmetry forbids. Where it makes a site's atoms differ, the largest is given. An NQR line leaves out the hyperfine field of that order, which would split it.", "The remaining notes are on the crystal's structure and ground state.", "Without a U, r²SCAN can turn an insulating oxide or halide with moments into a metal.", "r²SCAN can give a metal moments that are too large, or that the real one lacks, and can choose the wrong order."], "caution": "Some of these results are doubtful; see the notes after them.", "values": {"sites": {"Li": {"Vzz_1e21_V_per_m2": -0.08, "asymmetry": 0.65, "isotope": "7Li", "quadrupole_coupling_size_MHz": 0.078, "highest_NQR_line_MHz": 0.042}, "Bi": {"Vzz_1e21_V_per_m2": -8.25, "asymmetry": 0.85, "Vzz_axis": "at 52° to its shortest bond (to O)", "isotope": "209Bi", "quadrupole_coupling_size_MHz": 84.2, "highest_NQR_line_MHz": 13.2}, "Pt": {"Vzz_1e21_V_per_m2": null}, "O1": {"Vzz_1e21_V_per_m2": 7.66, "asymmetry": 0.96, "isotope": "17O", "quadrupole_coupling_size_MHz": 4.74, "highest_NQR_line_MHz": 1.26}, "O2": {"Vzz_1e21_V_per_m2": 7.89, "asymmetry": 0.37, "isotope": "17O", "quadrupole_coupling_size_MHz": 4.89, "highest_NQR_line_MHz": 1.43}, "O3": {"Vzz_1e21_V_per_m2": 7.63, "asymmetry": 0.96, "isotope": "17O", "quadrupole_coupling_size_MHz": 4.72, "highest_NQR_line_MHz": 1.26}}}, "structure": {"cell": {"a": 5.457, "b": 5.918, "c": 9.366, "beta": 124.71}, "sites": [["Li", "2a", 0, 0, 0], ["Bi", "4e", 0.2377, 0.0717, 0.7327], ["Pt", "2d", 0.5, 0, 0.5], ["O", "4e", 0.1478, 0.0511, 0.2575], ["O", "4e", 0.2122, 0.6681, 0.029], ["O", "4e", 0.3821, 0.2264, 0.0699]], "relaxed_in": "r²SCAN", "starting_structure": "a calculated one from the Alexandria database"}, "ground_state": {"method": "r²SCAN", "program": "dft", "energy_above_hull_meV_per_atom": 24, "magnetic_order": "ferromagnetic", "kind_of_order_is_decided_in_this_method": false}, "notes_on_the_results": {"notes": ["In 10²¹ V/m², Vzz comes out as +8.67 (asymmetry 0.16) at Pt. That isn't given as a value, since it's what is left of large parts that cancel, on which our codes have disagreed.", "By Löwdin's projections, Bi's p orbital along the axis of Vzz holds 0.57 electrons, and the two across it 0.53 each on average. These counts move charge from anions to cations, so they compare only between sites with like neighbours, and to about 0.03 electron. In our tests an imbalance of under 0.2 electron followed the gradient poorly.", "At Li, O1, O2 and O3, a coarser mesh of k-points may change the gradient by up to a quarter, or by 0.04 × 10²¹ V/m² where it is small.", "Where the asymmetry is near 1, Vzz's sign and axis say little.", "The remaining notes are on the crystal's structure and ground state.", "The magnetic order is undecided, since the lowest states are too close to rank with confidence.", "The moments vanish in a run with spin–orbit coupling, so the magnetic order that is given may exist only without it."]}, "run_times": {"this_property": ["r²SCAN single point with electric field gradients, 2 runs (20 atoms, spin-polarised, 800 eV cutoff): 3.3 min (350 k-points) and 5.8 min (756 k-points) on 16 vCPUs (Intel Xeon).", "r²SCAN single point (20 atoms, 350 k-points, spin-polarised): 2.4 min on 16 vCPUs (Intel Xeon).", "Together these used 3.1 vCPU-hours."]}}